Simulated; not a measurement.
{"material": "amorphous Sc₂Zr₂O₇ on GaN", "family": "amorphous insulators on GaN and silicon carbide", "design": {"channel": "GaN", "host": "Sc", "guest": "Zr", "share": 0.5, "nitrogen": 0}, "what": "one periodic stack of amorphous Sc₂Zr₂O₇ and GaN(0001), with two interfaces", "formula": "Ga120Sc20Zr20H18N120O79", "method": "Quenched from the melt with the learned potential PET-MAD, and partly relaxed in r²SCAN with the channel's inner planes held. The barriers use this stack's line-up, HSE06 edges for the channel, and dielectric-dependent PBE0 edges for the vibrating glass. The channel is two mirrored halves, whose backs are capped with hydrogen and face each other across a gap.", "check_against_measurements": {"summary": "Barriers for holes were compared with 18 photoemission values from three groups, mostly of simple oxides on GaN. A change of insulator within one group's values was 0.63 eV off, against 1.03 eV for predicting no change, but among the metal oxides alone it was hardly better than predicting no change. Barriers for electrons failed the same check (1.6 eV off, no better than no change), and oxynitrides, the interface's own dipole and the other properties are unchecked.", "properties": {"barrier for holes": {"bar": "missed, with an error in a change of 0.63 eV, where 0.5 was allowed and predicting no change gives 1.03", "least_change_taken_as_resolved": "0.65 eV"}}, "failed": {"barrier for electrons": "an error in a change of 1.63 eV, against a bar of 0.50 and 1.60 for predicting no change"}}, "known_limit": "Against 12 measured cases on GaN and SiC, ten of this method's conduction edges were within about 0.8 eV, as often high as low. MgO's was about 3 eV too low, and that of an oxide of Al and Ti 1.5 eV too high. So a change in the barrier for electrons between insulators was no better than predicting none.", "caveats": ["By our own rule, a cell is partly crystallised if its cations' strongest Bragg peak is over half a perfect crystal's. Glassy ones have 0.15 to 0.4 of it, and some lie between.", "The hybrid's gaps of these glasses can miss those of real films by about 2 eV either way. Silica's is 9.9 eV against a measured 8.9 (Afanas'ev and Stesmans, 2000), and MgO's barriers on GaN are 2.3 eV for holes and 0.1 for electrons, against a measured 1.2 and 2.8 (Supardan and colleagues, 2019)."], "against_photoemission": "This very pair wasn't compared. In the check's ZrO₂ on GaN, the insulator's conduction edge over the channel's valence edge is 0.32 eV below one group's measured value, and the barrier for holes is 0.75 eV above one group's measured value. This design may miss by another amount.", "quench_ps": 13.8, "partly_crystallised": false, "strongest_bragg_peak_of_the_cations": 0.204, "barriers_ev": {"electrons": 1.313, "holes": 1.328}, "r2scan_gap_at_one_k_point_ev": 2.408, "largest_force_left_ev_angstrom": 0.068, "structure_from_learned_potential": {"lattice_angstrom": [[9.567, 5.524, 0.0], [-9.567, 5.524, 0.0], [0.0, 0.0, 46.732]], "sites_fractional": [["Ga", 0.9943, 0.4975, 0.602], ["Ga", 0.1632, 0.8362, 0.5998], ["Ga", 0.9978, 0.9977, 0.599], ["Ga", 0.1589, 0.3275, 0.6034], ["Ga", 0.3312, 0.6664, 0.5932], ["Ga", 0.3326, 0.1671, 0.5986], ["Ga", 0.4992, 0.5009, 0.601], ["Ga", 0.6662, 0.835, 0.6009], ["Ga", 0.4997, 0.0027, 0.5989], ["Ga", 0.6638, 0.3368, 0.6014], ["Ga", 0.8301, 0.6677, 0.6026], ["Ga", 0.8312, 0.1672, 0.6007], ["N", 0.1631, 0.6668, 0.5876], ["N", 0.3316, 0.9985, 0.5857], ["N", 0.1651, 0.1661, 0.5865], ["N", 0.3282, 0.4964, 0.588], ["N", 0.499, 0.8339, 0.586], ["N", 0.499, 0.3361, 0.5862], ["N", 0.6645, 0.6681, 0.5871], ["N", 0.8305, 0.0007, 0.5866], ["N", 0.666, 0.1702, 0.5869], ["N", 0.8302, 0.503, 0.5873], ["N", 0.9957, 0.83, 0.5861], ["N", 0.9981, 0.3333, 0.5869], ["Ga", 0.1639, 0.6663, 0.5445], ["Ga", 0.333, 0.9998, 0.5444], ["Ga", 0.1664, 0.1668, 0.545], ["Ga", 0.3325, 0.4969, 0.5448], ["Ga", 0.5019, 0.8349, 0.5439], ["Ga", 0.5007, 0.3338, 0.5448], ["Ga", 0.6672, 0.6669, 0.5454], ["Ga", 0.833, 0.0004, 0.5449], ["Ga", 0.6676, 0.1683, 0.545], ["Ga", 0.8326, 0.5007, 0.5456], ["Ga", 0.9985, 0.8323, 0.5448], ["Ga", 1.0, 0.3333, 0.5455], ["N", 0.0, 0.5, 0.5311], ["N", 0.1667, 0.8333, 0.5311], ["N", 0.0, 0.0, 0.5311], ["N", 0.1667, 0.3333, 0.5311], ["N", 0.3333, 0.6667, 0.5311], ["N", 0.3333, 0.1667, 0.5311], ["N", 0.5, 0.5, 0.5311], ["N", 0.6667, 0.8333, 0.5311], ["N", 0.5, 0.0, 0.5311], ["N", 0.6667, 0.3333, 0.5311], ["N", 0.8333, 0.6667, 0.5311], ["N", 0.8333, 0.1667, 0.5311], ["Ga", 0.0, 0.5, 0.4892], ["Ga", 0.1667, 0.8333, 0.4892], ["Ga", 0.0, 0.0, 0.4892], ["Ga", 0.1667, 0.3333, 0.4892], ["Ga", 0.3333, 0.6667, 0.4892], ["Ga", 0.3333, 0.1667, 0.4892], ["Ga", 0.5, 0.5, 0.4892], ["Ga", 0.6667, 0.8333, 0.4892], ["Ga", 0.5, 0.0, 0.4892], ["Ga", 0.6667, 0.3333, 0.4892], ["Ga", 0.8333, 0.6667, 0.4892], ["Ga", 0.8333, 0.1667, 0.4892], ["N", 0.1667, 0.6667, 0.4755], ["N", 0.3333, 1.0, 0.4755], ["N", 0.1667, 0.1667, 0.4755], ["N", 0.3333, 0.5, 0.4755], ["N", 0.5, 0.8333, 0.4755], ["N", 0.5, 0.3333, 0.4755], ["N", 0.6667, 0.6667, 0.4755], ["N", 0.8333, 1.0, 0.4755], ["N", 0.6667, 0.1667, 0.4755], ["N", 0.8333, 0.5, 0.4755], ["N", 0.0, 0.8333, 0.4755], ["N", 1.0, 0.3333, 0.4755], ["Ga", 0.1667, 0.6667, 0.4337], ["Ga", 0.3333, 1.0, 0.4337], ["Ga", 0.1667, 0.1667, 0.4337], ["Ga", 0.3333, 0.5, 0.4337], ["Ga", 0.5, 0.8333, 0.4337], ["Ga", 0.5, 0.3333, 0.4337], ["Ga", 0.6667, 0.6667, 0.4337], ["Ga", 0.8333, 1.0, 0.4337], ["Ga", 0.6667, 0.1667, 0.4337], ["Ga", 0.8333, 0.5, 0.4337], ["Ga", 0.0, 0.8333, 0.4337], ["Ga", 1.0, 0.3333, 0.4337], ["N", 0.0, 0.5, 0.42], ["N", 0.1667, 0.8333, 0.42], ["N", 0.0, 0.0, 0.42], ["N", 0.1667, 0.3333, 0.42], ["N", 0.3333, 0.6667, 0.42], ["N", 0.3333, 0.1667, 0.42], ["N", 0.5, 0.5, 0.42], ["N", 0.6667, 0.8333, 0.42], ["N", 0.5, 0.0, 0.42], ["N", 0.6667, 0.3333, 0.42], ["N", 0.8333, 0.6667, 0.42], ["N", 0.8333, 0.1667, 0.42], ["Ga", 0.0, 0.5, 0.3781], ["Ga", 0.1667, 0.8333, 0.3781], ["Ga", 0.0, 0.0, 0.3781], ["Ga", 0.1667, 0.3333, 0.3781], ["Ga", 0.3333, 0.6667, 0.3781], ["Ga", 0.3333, 0.1667, 0.3781], ["Ga", 0.5, 0.5, 0.3781], ["Ga", 0.6667, 0.8333, 0.3781], ["Ga", 0.5, 0.0, 0.3781], ["Ga", 0.6667, 0.3333, 0.3781], ["Ga", 0.8333, 0.6667, 0.3781], ["Ga", 0.8333, 0.1667, 0.3781], ["N", 0.1667, 0.6667, 0.3644], ["N", 0.3333, 1.0, 0.3644], ["N", 0.1667, 0.1667, 0.3644], ["N", 0.3333, 0.5, 0.3644], ["N", 0.5, 0.8333, 0.3644], ["N", 0.5, 0.3333, 0.3644], ["N", 0.6667, 0.6667, 0.3644], ["N", 0.8333, 1.0, 0.3644], ["N", 0.6667, 0.1667, 0.3644], ["N", 0.8333, 0.5, 0.3644], ["N", 0.0, 0.8333, 0.3644], ["N", 1.0, 0.3333, 0.3644], ["H", 0.3333, 1.0, 0.3426], ["H", 0.1667, 0.1667, 0.3426], ["H", 0.3333, 0.5, 0.3426], ["H", 0.5, 0.8333, 0.3426], ["H", 0.6667, 0.6667, 0.3426], ["H", 0.6667, 0.1667, 0.3426], ["H", 0.8333, 0.5, 0.3426], ["H", 0.0, 0.8333, 0.3426], ["H", 1.0, 0.3333, 0.3426], ["Ga", 0.0014, 0.5025, 0.9996], ["Ga", 0.1684, 0.8358, 0.0012], ["Ga", 0.0006, 0.0029, 0.9999], ["Ga", 0.1688, 0.3377, 0.9993], ["Ga", 0.3361, 0.6673, 0.9996], ["Ga", 0.3315, 0.1701, 0.0006], ["Ga", 0.5033, 0.505, 0.9988], ["Ga", 0.6681, 0.8348, 0.9998], ["Ga", 0.5019, 0.0025, 0.0021], ["Ga", 0.668, 0.3375, 0.0016], ["Ga", 0.8364, 0.6721, 0.9985], ["Ga", 0.8351, 0.1732, 0.0007], ["N", 0.1693, 0.6685, 0.0131], ["N", 0.335, 0.004, 0.0143], ["N", 0.1666, 0.171, 0.0137], ["N", 0.3365, 0.5032, 0.0136], ["N", 0.5005, 0.8343, 0.0137], ["N", 0.4994, 0.337, 0.0133], ["N", 0.6695, 0.6702, 0.0135], ["N", 0.8339, 0.0033, 0.013], ["N", 0.6671, 0.1699, 0.0148], ["N", 0.8359, 0.5047, 0.0134], ["N", 0.0025, 0.8369, 0.014], ["N", 0.0021, 0.3371, 0.0139], ["Ga", 0.1672, 0.6666, 0.0553], ["Ga", 0.3335, 0.0007, 0.0559], ["Ga", 0.1665, 0.1674, 0.0554], ["Ga", 0.334, 0.5003, 0.0552], ["Ga", 0.5, 0.8328, 0.0556], ["Ga", 0.4997, 0.3342, 0.0554], ["Ga", 0.6672, 0.6669, 0.0551], ["Ga", 0.8334, 0.0002, 0.0552], ["Ga", 0.667, 0.1672, 0.0561], ["Ga", 0.8343, 0.5014, 0.0553], ["Ga", 0.9999, 0.8335, 0.0554], ["Ga", 0.0007, 0.3339, 0.0554], ["N", 0.0, 0.5, 0.0693], ["N", 0.1667, 0.8333, 0.0693], ["N", 0.0, 0.0, 0.0693], ["N", 0.1667, 0.3333, 0.0693], ["N", 0.3333, 0.6667, 0.0693], ["N", 0.3333, 0.1667, 0.0693], ["N", 0.5, 0.5, 0.0693], ["N", 0.6667, 0.8333, 0.0693], ["N", 0.5, 0.0, 0.0693], ["N", 0.6667, 0.3333, 0.0693], ["N", 0.8333, 0.6667, 0.0693], ["N", 0.8333, 0.1667, 0.0693], ["Ga", 0.0, 0.5, 0.1112], ["Ga", 0.1667, 0.8333, 0.1112], ["Ga", 0.0, 0.0, 0.1112], ["Ga", 0.1667, 0.3333, 0.1112], ["Ga", 0.3333, 0.6667, 0.1112], ["Ga", 0.3333, 0.1667, 0.1112], ["Ga", 0.5, 0.5, 0.1112], ["Ga", 0.6667, 0.8333, 0.1112], ["Ga", 0.5, 0.0, 0.1112], ["Ga", 0.6667, 0.3333, 0.1112], ["Ga", 0.8333, 0.6667, 0.1112], ["Ga", 0.8333, 0.1667, 0.1112], ["N", 0.1667, 0.6667, 0.1249], ["N", 0.3333, 1.0, 0.1249], ["N", 0.1667, 0.1667, 0.1249], ["N", 0.3333, 0.5, 0.1249], ["N", 0.5, 0.8333, 0.1249], ["N", 0.5, 0.3333, 0.1249], ["N", 0.6667, 0.6667, 0.1249], ["N", 0.8333, 1.0, 0.1249], ["N", 0.6667, 0.1667, 0.1249], ["N", 0.8333, 0.5, 0.1249], ["N", 0.0, 0.8333, 0.1249], ["N", 1.0, 0.3333, 0.1249], ["Ga", 0.1667, 0.6667, 0.1667], ["Ga", 0.3333, 1.0, 0.1667], ["Ga", 0.1667, 0.1667, 0.1667], ["Ga", 0.3333, 0.5, 0.1667], ["Ga", 0.5, 0.8333, 0.1667], ["Ga", 0.5, 0.3333, 0.1667], ["Ga", 0.6667, 0.6667, 0.1667], ["Ga", 0.8333, 1.0, 0.1667], ["Ga", 0.6667, 0.1667, 0.1667], ["Ga", 0.8333, 0.5, 0.1667], ["Ga", 0.0, 0.8333, 0.1667], ["Ga", 1.0, 0.3333, 0.1667], ["N", 0.0, 0.5, 0.1804], ["N", 0.1667, 0.8333, 0.1804], ["N", 0.0, 0.0, 0.1804], ["N", 0.1667, 0.3333, 0.1804], ["N", 0.3333, 0.6667, 0.1804], ["N", 0.3333, 0.1667, 0.1804], ["N", 0.5, 0.5, 0.1804], ["N", 0.6667, 0.8333, 0.1804], ["N", 0.5, 0.0, 0.1804], ["N", 0.6667, 0.3333, 0.1804], ["N", 0.8333, 0.6667, 0.1804], ["N", 0.8333, 0.1667, 0.1804], ["Ga", 0.0, 0.5, 0.2223], ["Ga", 0.1667, 0.8333, 0.2223], ["Ga", 0.0, 0.0, 0.2223], ["Ga", 0.1667, 0.3333, 0.2223], ["Ga", 0.3333, 0.6667, 0.2223], ["Ga", 0.3333, 0.1667, 0.2223], ["Ga", 0.5, 0.5, 0.2223], ["Ga", 0.6667, 0.8333, 0.2223], ["Ga", 0.5, 0.0, 0.2223], ["Ga", 0.6667, 0.3333, 0.2223], ["Ga", 0.8333, 0.6667, 0.2223], ["Ga", 0.8333, 0.1667, 0.2223], ["N", 0.1667, 0.6667, 0.236], ["N", 0.3333, 1.0, 0.236], ["N", 0.1667, 0.1667, 0.236], ["N", 0.3333, 0.5, 0.236], ["N", 0.5, 0.8333, 0.236], ["N", 0.5, 0.3333, 0.236], ["N", 0.6667, 0.6667, 0.236], ["N", 0.8333, 1.0, 0.236], ["N", 0.6667, 0.1667, 0.236], ["N", 0.8333, 0.5, 0.236], ["N", 0.0, 0.8333, 0.236], ["N", 1.0, 0.3333, 0.236], ["H", 0.3333, 1.0, 0.2578], ["H", 0.1667, 0.1667, 0.2578], ["H", 0.3333, 0.5, 0.2578], ["H", 0.5, 0.8333, 0.2578], ["H", 0.6667, 0.6667, 0.2578], ["H", 0.6667, 0.1667, 0.2578], ["H", 0.8333, 0.5, 0.2578], ["H", 0.0, 0.8333, 0.2578], ["H", 1.0, 0.3333, 0.2578], ["O", 0.5911, 0.4959, 0.6926], ["Sc", 0.5262, 0.351, 0.8254], ["Zr", 0.3154, 0.5299, 0.8614], ["O", 0.9819, 0.98, 0.6382], ["O", 0.801, 0.0787, 0.803], ["O", 0.266, 0.8788, 0.7969], ["O", 0.4172, 0.4661, 0.8341], ["O", 0.6593, 0.3391, 0.6416], ["O", 0.4933, 0.7263, 0.8552], ["O", 0.0981, 0.6812, 0.7418], ["O", 0.8168, 0.752, 0.6996], ["Zr", 0.4211, 0.0804, 0.7805], ["O", 0.6815, 0.8155, 0.7477], ["Zr", 0.05, 0.8005, 0.7713], ["O", 0.3773, 0.2368, 0.7935], ["O", 0.1971, 0.6863, 0.9108], ["O", 0.3408, 0.5351, 0.9059], ["O", 0.5702, 0.7655, 0.6928], ["O", 0.8142, 0.5121, 0.911], ["Zr", 0.8266, 0.3755, 0.9339], ["Sc", 0.9819, 0.132, 0.6604], ["O", 0.2593, 0.2416, 0.7379], ["O", 0.1923, 0.8534, 0.9614], ["O", 0.2723, 0.626, 0.7135], ["Sc", 0.1543, 0.7899, 0.8826], ["Zr", 0.9446, 0.0279, 0.8188], ["O", 0.4803, 0.5206, 0.7519], ["Zr", 0.7114, 0.1944, 0.8278], ["O", 0.1784, 0.3698, 0.9609], ["Zr", 0.2842, 0.339, 0.7716], ["O", 0.5149, 0.5344, 0.9599], ["O", 0.8425, 0.3141, 0.8595], ["O", 0.348, 0.0119, 0.9138], ["Zr", 0.3371, 0.9979, 0.6615], ["O", 0.5224, 0.8652, 0.9123], ["O", 0.8263, 0.692, 0.6422], ["Sc", 0.4975, 0.3363, 0.6624], ["Zr", 0.1618, 0.4916, 0.9339], ["O", 0.8174, 0.1842, 0.9616], ["O", 0.1734, 0.8831, 0.6937], ["O", 0.8398, 0.6514, 0.7592], ["O", 0.5218, 0.78, 0.7994], ["O", 0.7744, 0.8242, 0.8399], ["O", 0.1474, 0.4075, 0.7576], ["Sc", 0.6503, 0.6694, 0.6651], ["O", 0.6501, 0.1756, 0.9152], ["O", 0.9878, 0.106, 0.8554], ["O", 0.6901, 0.5526, 0.8189], ["O", 0.5322, 0.0204, 0.8053], ["Zr", 0.1991, 0.0634, 0.7169], ["O", 0.3273, 0.1575, 0.9604], ["Sc", 0.9914, 0.8401, 0.6646], ["O", 0.5689, 0.1029, 0.7523], ["Zr", 0.1559, 0.9856, 0.9394], ["Zr", 0.5184, 0.6664, 0.9329], ["O", 0.6445, 0.8304, 0.6401], ["O", 0.2329, 0.6209, 0.8332], ["O", 0.4936, 0.9886, 0.6382], ["Zr", 0.2927, 0.8217, 0.7219], ["O", 0.5049, 0.0051, 0.9616], ["O", 0.003, 0.4994, 0.9596], ["Sc", 0.5853, 0.674, 0.8227], ["Zr", 0.0757, 0.4942, 0.7285], ["Zr", 0.8464, 0.9238, 0.7213], ["O", 0.9958, 0.6556, 0.8584], ["O", 0.4431, 0.8336, 0.7479], ["O", 0.5447, 0.2144, 0.8517], ["O", 0.3407, 0.6719, 0.9584], ["O", 0.0908, 0.1992, 0.7936], ["O", 0.8173, 0.154, 0.6409], ["O", 0.0213, 0.0089, 0.9609], ["O", 0.6771, 0.3891, 0.74], ["O", 0.4256, 0.9105, 0.6889], ["O", 0.6639, 0.1661, 0.6882], ["O", 0.8062, 0.0248, 0.6897], ["Sc", 0.3461, 0.8363, 0.9359], ["O", 0.0412, 0.855, 0.9064], ["Sc", 0.9515, 0.2548, 0.7769], ["O", 0.3703, 0.157, 0.6906], ["O", 0.0021, 0.8828, 0.8073], ["Sc", 0.8094, 0.4659, 0.7809], ["Sc", 0.5058, 0.0596, 0.8798], ["O", 0.6382, 0.293, 0.7995], ["Zr", 0.6985, 0.0217, 0.9366], ["O", 0.0393, 0.0324, 0.692], ["Sc", 0.6298, 0.9542, 0.7708], ["Sc", 0.0144, 0.4915, 0.8396], ["Zr", 0.6697, 0.559, 0.732], ["Sc", 0.8868, 0.7032, 0.8306], ["O", 0.1308, 0.2901, 0.6412], ["O", 0.5074, 0.5006, 0.6404], ["O", 0.9011, 0.3559, 0.8074], ["Zr", 0.3806, 0.822, 0.8229], ["O", 0.8146, 0.0351, 0.9034], ["O", 0.9712, 0.4807, 0.6399], ["O", 0.9827, 0.35, 0.9144], ["O", 0.6614, 0.3303, 0.9619], ["O", 0.3609, 0.166, 0.6372], ["Zr", 0.6179, 0.9561, 0.67], ["Sc", 0.6793, 0.875, 0.8759], ["Sc", 0.9362, 0.2248, 0.8797], ["O", 0.6465, 0.0288, 0.858], ["O", 0.8992, 0.387, 0.7544], ["Sc", 0.4753, 0.6887, 0.7301], ["O", 0.0136, 0.9382, 0.7457], ["O", 0.1606, 0.8595, 0.6392], ["Zr", 0.7332, 0.2353, 0.7269], ["O", 0.3384, 0.8959, 0.8595], ["O", 0.9273, 0.3754, 0.7], ["O", 0.2697, 0.9724, 0.7478], ["O", 0.654, 0.844, 0.9599], ["O", 0.9736, 0.629, 0.8018], ["Sc", 0.4982, 0.1661, 0.943], ["O", 0.1114, 0.3974, 0.8622], ["Sc", 0.8237, 0.3275, 0.6602], ["O", 0.8481, 0.6921, 0.9603], ["O", 0.8162, 0.1132, 0.746], ["O", 0.6769, 0.7204, 0.9046], ["Sc", 0.8414, 0.6964, 0.9203]]}, "structure_after_r2scan": {"lattice_angstrom": [[9.567, 5.524, 0.0], [-9.567, 5.524, 0.0], [0.0, 0.0, 46.732]], "sites_fractional": [["Ga", 0.9946, 0.4942, 0.6021], ["Ga", 0.1639, 0.8339, 0.5997], ["Ga", 0.9984, 0.9952, 0.5994], ["Ga", 0.1592, 0.3245, 0.6036], ["Ga", 0.3319, 0.6644, 0.5937], ["Ga", 0.3336, 0.1642, 0.5991], ["Ga", 0.4999, 0.4976, 0.6013], ["Ga", 0.6666, 0.8316, 0.6007], ["Ga", 0.5004, 0.9998, 0.599], ["Ga", 0.6649, 0.3338, 0.6019], ["Ga", 0.8311, 0.6653, 0.6023], ["Ga", 0.8323, 0.164, 0.6008], ["N", 0.1635, 0.6643, 0.5876], ["N", 0.3326, 0.9963, 0.5857], ["N", 0.1661, 0.1635, 0.5868], ["N", 0.3292, 0.4944, 0.5883], ["N", 0.4998, 0.8315, 0.5859], ["N", 0.4999, 0.3331, 0.5864], ["N", 0.6648, 0.665, 0.5871], ["N", 0.8314, 0.9978, 0.5866], ["N", 0.667, 0.1677, 0.5871], ["N", 0.8307, 0.5001, 0.5874], ["N", 0.9965, 0.8284, 0.5861], ["N", 0.9988, 0.3305, 0.5869], ["Ga", 0.164, 0.6661, 0.5446], ["Ga", 0.3332, 0.9998, 0.5445], ["Ga", 0.1665, 0.1665, 0.5452], ["Ga", 0.3325, 0.4965, 0.545], ["Ga", 0.5018, 0.8347, 0.544], ["Ga", 0.5009, 0.3334, 0.545], ["Ga", 0.6672, 0.6665, 0.5455], ["Ga", 0.8333, 0.0002, 0.545], ["Ga", 0.6677, 0.1681, 0.5452], ["Ga", 0.8325, 0.5003, 0.5457], ["Ga", 0.9986, 0.8323, 0.5448], ["Ga", 0.0, 0.3329, 0.5456], ["N", 0.0, 0.5, 0.5311], ["N", 0.1667, 0.8333, 0.5311], ["N", 0.0, 0.0, 0.5311], ["N", 0.1667, 0.3333, 0.5311], ["N", 0.3333, 0.6667, 0.5311], ["N", 0.3333, 0.1667, 0.5311], ["N", 0.5, 0.5, 0.5311], ["N", 0.6667, 0.8333, 0.5311], ["N", 0.5, 0.0, 0.5311], ["N", 0.6667, 0.3333, 0.5311], ["N", 0.8333, 0.6667, 0.5311], ["N", 0.8333, 0.1667, 0.5311], ["Ga", 0.0, 0.5, 0.4892], ["Ga", 0.1667, 0.8333, 0.4892], ["Ga", 0.0, 0.0, 0.4892], ["Ga", 0.1667, 0.3333, 0.4892], ["Ga", 0.3333, 0.6667, 0.4892], ["Ga", 0.3333, 0.1667, 0.4892], ["Ga", 0.5, 0.5, 0.4892], ["Ga", 0.6667, 0.8333, 0.4892], ["Ga", 0.5, 0.0, 0.4892], ["Ga", 0.6667, 0.3333, 0.4892], ["Ga", 0.8333, 0.6667, 0.4892], ["Ga", 0.8333, 0.1667, 0.4892], ["N", 0.1667, 0.6667, 0.4755], ["N", 0.3333, 1.0, 0.4755], ["N", 0.1667, 0.1667, 0.4755], ["N", 0.3333, 0.5, 0.4755], ["N", 0.5, 0.8333, 0.4755], ["N", 0.5, 0.3333, 0.4755], ["N", 0.6667, 0.6667, 0.4755], ["N", 0.8333, 1.0, 0.4755], ["N", 0.6667, 0.1667, 0.4755], ["N", 0.8333, 0.5, 0.4755], ["N", 0.0, 0.8333, 0.4755], ["N", 1.0, 0.3333, 0.4755], ["Ga", 0.1667, 0.6667, 0.4337], ["Ga", 0.3333, 1.0, 0.4337], ["Ga", 0.1667, 0.1667, 0.4337], ["Ga", 0.3333, 0.5, 0.4337], ["Ga", 0.5, 0.8333, 0.4337], ["Ga", 0.5, 0.3333, 0.4337], ["Ga", 0.6667, 0.6667, 0.4337], ["Ga", 0.8333, 1.0, 0.4337], ["Ga", 0.6667, 0.1667, 0.4337], ["Ga", 0.8333, 0.5, 0.4337], ["Ga", 0.0, 0.8333, 0.4337], ["Ga", 1.0, 0.3333, 0.4337], ["N", 0.0, 0.5, 0.42], ["N", 0.1667, 0.8333, 0.42], ["N", 0.0, 0.0, 0.42], ["N", 0.1667, 0.3333, 0.42], ["N", 0.3333, 0.6667, 0.42], ["N", 0.3333, 0.1667, 0.42], ["N", 0.5, 0.5, 0.42], ["N", 0.6667, 0.8333, 0.42], ["N", 0.5, 0.0, 0.42], ["N", 0.6667, 0.3333, 0.42], ["N", 0.8333, 0.6667, 0.42], ["N", 0.8333, 0.1667, 0.42], ["Ga", 0.0, 0.5, 0.3781], ["Ga", 0.1667, 0.8333, 0.3781], ["Ga", 0.0, 0.0, 0.3781], ["Ga", 0.1667, 0.3333, 0.3781], ["Ga", 0.3333, 0.6667, 0.3781], ["Ga", 0.3333, 0.1667, 0.3781], ["Ga", 0.5, 0.5, 0.3781], ["Ga", 0.6667, 0.8333, 0.3781], ["Ga", 0.5, 0.0, 0.3781], ["Ga", 0.6667, 0.3333, 0.3781], ["Ga", 0.8333, 0.6667, 0.3781], ["Ga", 0.8333, 0.1667, 0.3781], ["N", 0.1667, 0.6667, 0.3644], ["N", 0.3333, 1.0, 0.3644], ["N", 0.1667, 0.1667, 0.3644], ["N", 0.3333, 0.5, 0.3644], ["N", 0.5, 0.8333, 0.3644], ["N", 0.5, 0.3333, 0.3644], ["N", 0.6667, 0.6667, 0.3644], ["N", 0.8333, 1.0, 0.3644], ["N", 0.6667, 0.1667, 0.3644], ["N", 0.8333, 0.5, 0.3644], ["N", 0.0, 0.8333, 0.3644], ["N", 1.0, 0.3333, 0.3644], ["H", 0.3333, 1.0, 0.3426], ["H", 0.1667, 0.1667, 0.3426], ["H", 0.3333, 0.5, 0.3426], ["H", 0.5, 0.8333, 0.3426], ["H", 0.6667, 0.6667, 0.3426], ["H", 0.6667, 0.1667, 0.3426], ["H", 0.8333, 0.5, 0.3426], ["H", 0.0, 0.8333, 0.3426], ["H", 1.0, 0.3333, 0.3426], ["Ga", 0.0014, 0.5008, 0.9994], ["Ga", 0.1688, 0.8341, 0.0014], ["Ga", 0.0016, 0.0016, 0.9997], ["Ga", 0.1694, 0.3365, 0.9994], ["Ga", 0.3365, 0.6658, 0.9998], ["Ga", 0.332, 0.1683, 0.0001], ["Ga", 0.5036, 0.5036, 0.9989], ["Ga", 0.6686, 0.8336, 1.0], ["Ga", 0.5023, 0.0013, 0.002], ["Ga", 0.6683, 0.3359, 0.0012], ["Ga", 0.8369, 0.6706, 0.9984], ["Ga", 0.8354, 0.1714, 0.0006], ["N", 0.1694, 0.6666, 0.0131], ["N", 0.3356, 0.0028, 0.0143], ["N", 0.1676, 0.1697, 0.0135], ["N", 0.3371, 0.5021, 0.0137], ["N", 0.501, 0.8332, 0.0138], ["N", 0.4999, 0.3354, 0.0131], ["N", 0.6703, 0.6692, 0.0135], ["N", 0.8348, 0.0021, 0.013], ["N", 0.6677, 0.1687, 0.0147], ["N", 0.8361, 0.5029, 0.0132], ["N", 0.0031, 0.8357, 0.0139], ["N", 0.0024, 0.3357, 0.0138], ["Ga", 0.167, 0.6663, 0.0553], ["Ga", 0.3336, 0.0007, 0.0558], ["Ga", 0.1667, 0.1673, 0.0553], ["Ga", 0.334, 0.5002, 0.0553], ["Ga", 0.5, 0.8328, 0.0556], ["Ga", 0.4997, 0.3339, 0.0552], ["Ga", 0.6673, 0.6668, 0.0551], ["Ga", 0.8336, 0.0002, 0.0552], ["Ga", 0.667, 0.1671, 0.056], ["Ga", 0.8342, 0.5011, 0.0551], ["Ga", 0.9998, 0.8334, 0.0554], ["Ga", 0.0006, 0.3338, 0.0554], ["N", 0.0, 0.5, 0.0693], ["N", 0.1667, 0.8333, 0.0693], ["N", 0.0, 0.0, 0.0693], ["N", 0.1667, 0.3333, 0.0693], ["N", 0.3333, 0.6667, 0.0693], ["N", 0.3333, 0.1667, 0.0693], ["N", 0.5, 0.5, 0.0693], ["N", 0.6667, 0.8333, 0.0693], ["N", 0.5, 0.0, 0.0693], ["N", 0.6667, 0.3333, 0.0693], ["N", 0.8333, 0.6667, 0.0693], ["N", 0.8333, 0.1667, 0.0693], ["Ga", 0.0, 0.5, 0.1112], ["Ga", 0.1667, 0.8333, 0.1112], ["Ga", 0.0, 0.0, 0.1112], ["Ga", 0.1667, 0.3333, 0.1112], ["Ga", 0.3333, 0.6667, 0.1112], ["Ga", 0.3333, 0.1667, 0.1112], ["Ga", 0.5, 0.5, 0.1112], ["Ga", 0.6667, 0.8333, 0.1112], ["Ga", 0.5, 0.0, 0.1112], ["Ga", 0.6667, 0.3333, 0.1112], ["Ga", 0.8333, 0.6667, 0.1112], ["Ga", 0.8333, 0.1667, 0.1112], ["N", 0.1667, 0.6667, 0.1249], ["N", 0.3333, 1.0, 0.1249], ["N", 0.1667, 0.1667, 0.1249], ["N", 0.3333, 0.5, 0.1249], ["N", 0.5, 0.8333, 0.1249], ["N", 0.5, 0.3333, 0.1249], ["N", 0.6667, 0.6667, 0.1249], ["N", 0.8333, 1.0, 0.1249], ["N", 0.6667, 0.1667, 0.1249], ["N", 0.8333, 0.5, 0.1249], ["N", 0.0, 0.8333, 0.1249], ["N", 1.0, 0.3333, 0.1249], ["Ga", 0.1667, 0.6667, 0.1667], ["Ga", 0.3333, 1.0, 0.1667], ["Ga", 0.1667, 0.1667, 0.1667], ["Ga", 0.3333, 0.5, 0.1667], ["Ga", 0.5, 0.8333, 0.1667], ["Ga", 0.5, 0.3333, 0.1667], ["Ga", 0.6667, 0.6667, 0.1667], ["Ga", 0.8333, 1.0, 0.1667], ["Ga", 0.6667, 0.1667, 0.1667], ["Ga", 0.8333, 0.5, 0.1667], ["Ga", 0.0, 0.8333, 0.1667], ["Ga", 1.0, 0.3333, 0.1667], ["N", 0.0, 0.5, 0.1804], ["N", 0.1667, 0.8333, 0.1804], ["N", 0.0, 0.0, 0.1804], ["N", 0.1667, 0.3333, 0.1804], ["N", 0.3333, 0.6667, 0.1804], ["N", 0.3333, 0.1667, 0.1804], ["N", 0.5, 0.5, 0.1804], ["N", 0.6667, 0.8333, 0.1804], ["N", 0.5, 0.0, 0.1804], ["N", 0.6667, 0.3333, 0.1804], ["N", 0.8333, 0.6667, 0.1804], ["N", 0.8333, 0.1667, 0.1804], ["Ga", 0.0, 0.5, 0.2223], ["Ga", 0.1667, 0.8333, 0.2223], ["Ga", 0.0, 0.0, 0.2223], ["Ga", 0.1667, 0.3333, 0.2223], ["Ga", 0.3333, 0.6667, 0.2223], ["Ga", 0.3333, 0.1667, 0.2223], ["Ga", 0.5, 0.5, 0.2223], ["Ga", 0.6667, 0.8333, 0.2223], ["Ga", 0.5, 0.0, 0.2223], ["Ga", 0.6667, 0.3333, 0.2223], ["Ga", 0.8333, 0.6667, 0.2223], ["Ga", 0.8333, 0.1667, 0.2223], ["N", 0.1667, 0.6667, 0.236], ["N", 0.3333, 1.0, 0.236], ["N", 0.1667, 0.1667, 0.236], ["N", 0.3333, 0.5, 0.236], ["N", 0.5, 0.8333, 0.236], ["N", 0.5, 0.3333, 0.236], ["N", 0.6667, 0.6667, 0.236], ["N", 0.8333, 1.0, 0.236], ["N", 0.6667, 0.1667, 0.236], ["N", 0.8333, 0.5, 0.236], ["N", 0.0, 0.8333, 0.236], ["N", 1.0, 0.3333, 0.236], ["H", 0.3333, 1.0, 0.2578], ["H", 0.1667, 0.1667, 0.2578], ["H", 0.3333, 0.5, 0.2578], ["H", 0.5, 0.8333, 0.2578], ["H", 0.6667, 0.6667, 0.2578], ["H", 0.6667, 0.1667, 0.2578], ["H", 0.8333, 0.5, 0.2578], ["H", 0.0, 0.8333, 0.2578], ["H", 1.0, 0.3333, 0.2578], ["O", 0.5928, 0.4882, 0.693], ["Sc", 0.5328, 0.3369, 0.8255], ["Zr", 0.3227, 0.5195, 0.8617], ["O", 0.9831, 0.9758, 0.6385], ["O", 0.8073, 0.0634, 0.8033], ["O", 0.275, 0.8661, 0.7975], ["O", 0.4244, 0.4532, 0.835], ["O", 0.6608, 0.3312, 0.6419], ["O", 0.5007, 0.7147, 0.8554], ["O", 0.102, 0.6646, 0.7418], ["O", 0.8219, 0.7449, 0.6986], ["Zr", 0.4246, 0.0641, 0.7804], ["O", 0.6831, 0.7979, 0.7472], ["Zr", 0.0534, 0.785, 0.7711], ["O", 0.3847, 0.223, 0.7936], ["O", 0.1986, 0.68, 0.9114], ["O", 0.3436, 0.5289, 0.9063], ["O", 0.5717, 0.7555, 0.6925], ["O", 0.8131, 0.5023, 0.9106], ["Zr", 0.8277, 0.3671, 0.9336], ["Sc", 0.9853, 0.1272, 0.6613], ["O", 0.264, 0.2263, 0.7383], ["O", 0.1922, 0.8476, 0.9615], ["O", 0.2757, 0.6118, 0.7131], ["Sc", 0.1569, 0.7815, 0.8827], ["Zr", 0.9518, 0.0142, 0.8191], ["O", 0.4841, 0.5052, 0.7524], ["Zr", 0.7167, 0.179, 0.8276], ["O", 0.1796, 0.3652, 0.961], ["Zr", 0.2909, 0.325, 0.772], ["O", 0.5149, 0.5305, 0.9601], ["O", 0.8486, 0.2975, 0.8593], ["O", 0.3492, 0.0042, 0.9137], ["Zr", 0.3386, 0.9888, 0.6618], ["O", 0.5223, 0.859, 0.9127], ["O", 0.8291, 0.6868, 0.6418], ["Sc", 0.4986, 0.3273, 0.6629], ["Zr", 0.1635, 0.4869, 0.934], ["O", 0.8181, 0.1776, 0.9615], ["O", 0.1749, 0.8706, 0.6937], ["O", 0.8454, 0.6369, 0.759], ["O", 0.5281, 0.7647, 0.7995], ["O", 0.7807, 0.8109, 0.8403], ["O", 0.1524, 0.3909, 0.7574], ["Sc", 0.6535, 0.6612, 0.6651], ["O", 0.6512, 0.1674, 0.915], ["O", 0.9917, 0.091, 0.856], ["O", 0.6958, 0.539, 0.8188], ["O", 0.5392, 0.0057, 0.8047], ["Zr", 0.1996, 0.0478, 0.7176], ["O", 0.328, 0.151, 0.96], ["Sc", 0.9928, 0.8336, 0.6647], ["O", 0.5737, 0.0878, 0.752], ["Zr", 0.1556, 0.9782, 0.9394], ["Zr", 0.5194, 0.6622, 0.933], ["O", 0.6452, 0.8215, 0.6398], ["O", 0.2408, 0.608, 0.8331], ["O", 0.4941, 0.9805, 0.6381], ["Zr", 0.2948, 0.806, 0.7217], ["O", 0.5056, 0.0018, 0.9616], ["O", 0.0026, 0.4933, 0.9595], ["Sc", 0.5919, 0.6596, 0.823], ["Zr", 0.0805, 0.4778, 0.7284], ["Zr", 0.8492, 0.9144, 0.7213], ["O", 0.0025, 0.6421, 0.8582], ["O", 0.4458, 0.8172, 0.7476], ["O", 0.5504, 0.2001, 0.8515], ["O", 0.3416, 0.6681, 0.9588], ["O", 0.0967, 0.1844, 0.7939], ["O", 0.8198, 0.1473, 0.6408], ["O", 0.0222, 0.0031, 0.9607], ["O", 0.683, 0.3753, 0.7394], ["O", 0.4265, 0.8984, 0.6887], ["O", 0.6655, 0.1554, 0.688], ["O", 0.807, 0.0134, 0.6895], ["Sc", 0.3466, 0.8315, 0.9363], ["O", 0.0427, 0.8457, 0.9064], ["Sc", 0.9569, 0.2383, 0.777], ["O", 0.3712, 0.1447, 0.691], ["O", 0.0055, 0.8673, 0.807], ["Sc", 0.8162, 0.4505, 0.7807], ["Sc", 0.5084, 0.0462, 0.8799], ["O", 0.6468, 0.2809, 0.7996], ["Zr", 0.6986, 0.0157, 0.9364], ["O", 0.0425, 0.0256, 0.6925], ["Sc", 0.6328, 0.936, 0.7707], ["Sc", 0.0217, 0.4788, 0.8395], ["Zr", 0.6729, 0.5446, 0.7325], ["Sc", 0.8923, 0.6885, 0.8306], ["O", 0.1314, 0.2858, 0.6413], ["O", 0.5099, 0.492, 0.6405], ["O", 0.9083, 0.3417, 0.8072], ["Zr", 0.3907, 0.8114, 0.8237], ["O", 0.8146, 0.0271, 0.9032], ["O", 0.9719, 0.4728, 0.6399], ["O", 0.9857, 0.3447, 0.9143], ["O", 0.6619, 0.3238, 0.9616], ["O", 0.3626, 0.1589, 0.6375], ["Zr", 0.6187, 0.9457, 0.6698], ["Sc", 0.6877, 0.8648, 0.8755], ["Sc", 0.9456, 0.2154, 0.8803], ["O", 0.6438, 0.0104, 0.8573], ["O", 0.9029, 0.3684, 0.7541], ["Sc", 0.4773, 0.6723, 0.7296], ["O", 0.0157, 0.9225, 0.7454], ["O", 0.1621, 0.854, 0.6391], ["Zr", 0.7372, 0.2188, 0.7269], ["O", 0.3409, 0.8827, 0.8599], ["O", 0.9336, 0.3564, 0.6996], ["O", 0.2717, 0.9547, 0.748], ["O", 0.6547, 0.8402, 0.9601], ["O", 0.9781, 0.6142, 0.8017], ["Sc", 0.4983, 0.1611, 0.9422], ["O", 0.119, 0.3863, 0.8626], ["Sc", 0.8259, 0.3191, 0.6605], ["O", 0.8502, 0.6866, 0.9602], ["O", 0.8203, 0.0936, 0.7459], ["O", 0.679, 0.7131, 0.9052], ["Sc", 0.8431, 0.6875, 0.9202]]}, "definitions": "The barrier for holes is the channel's valence edge less the insulator's, and that for electrons is the insulator's conduction edge less the channel's. By our own rule, the glass's valence edge passes over one filled level for every 20 anions, which in oxides usually puts it 0.2 to 0.7 eV under the highest, and with nitrogen can put it further. Its conduction edge passes over up to as many empty levels that are spread over fewer than ten atoms.", "run_times": ["r²SCAN and HSE06 on the channel's crystal (4 atoms): 11 s on 16 vCPUs (Intel Xeon).", "melt, quench and vibrations of the glass with PET-MAD, 6 runs (99 atoms): 992 to 1,340 s each on 4 vCPUs (Intel Xeon).", "r²SCAN relaxation of the glass in the DFT code, 6 runs (99 atoms): 78 to 622 s each on 16 vCPUs (AMD EPYC, Intel Xeon).", "levels of the glass in the DFT code, once with HSE06 and twice with dielectric-dependent PBE0, 6 runs (99 atoms): 232 to 508 s each on 16 vCPUs (AMD EPYC, Intel Xeon).", "melt and quench of the insulator on the channel with PET-MAD, 10 runs (287 atoms): 849 to 1,214 s each on 16 vCPUs (AMD EPYC, Intel Xeon).", "r²SCAN relaxation of the stack in the DFT code, 10 runs (377 atoms): 338 to 1,812 s each on 16 vCPUs (AMD EPYC, Intel Xeon)."]}